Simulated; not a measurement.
{"formula": "TiCoZnAl", "space_group": "F-43m", "property": "magnetic ground state among collinear orders", "method": {"name": "r²SCAN", "program": "dft", "known_error": "On metals of V to Ni other than oxides and halides in our tests, it told rightly whether a magnet has a net moment or is an antiferromagnet in 82 of 96, made strong magnets' net moments 14% too large on average, and gave moments to 13 of 22 that have no magnetic order. Its competing phases and elements may have used any of our builds. Put on one zero, their energies agreed within 0.13 meV per atom in nine of ten, but about one magnetic run in fifty ended in another state."}, "notes": ["The moments are spins alone, and a site's is that within a sphere whose radius is about 0.4 of its atom's shortest bond.", "r²SCAN puts the magnetic metals Cr, Fe and Co too low in energy beside many of their compounds, so one that has been made can seem unstable, most of all where that element is among its competing phases.", "Plain r²SCAN's moments in the antiferromagnetic metals that we tested were about right where the measured ones are large, but 1 to 2 μB too high where those are about 2 μB or less. Plain r²SCAN also gives moments, small or large, to many metals that have no magnetic order."], "caution": "Some of these results are doubtful; see the notes after them.", "structure": {"cell": {"a": 5.966}, "sites": [["Ti", "4a", 0, 0, 0], ["Co", "4c", 0.25, 0.25, 0.25], ["Zn", "4d", 0.75, 0.75, 0.75], ["Al", "4b", 0.5, 0.5, 0.5]], "relaxed_in": "r²SCAN", "starting_structure": "a calculated one from the Open Quantum Materials Database"}, "values": {"magnetic_order": "antiferromagnetic", "kind_of_order_is_decided_in_this_method": true, "net_moment_μB_per_formula_unit": 0.0, "site_moments_μB": {"Ti": [0.03, -0.03], "Co": [0.97, -0.97]}, "list_of_orders": [{"order": "the ground state's order (spins opposed in half of the Co–Co pairs at 4.22 Å)", "energy_meV_per_magnetic_atom": -40}, {"order": "no moments", "energy_meV_per_magnetic_atom": -4.9}, {"order": "spins opposed in 2/3 of the Co–Co pairs at 4.22 Å (0.6 μB on Co)", "energy_meV_per_magnetic_atom": -2.2}, {"order": "parallel spins (0.3 μB on Ti)", "energy_meV_per_magnetic_atom": 0}]}, "ground_state": {"method": "r²SCAN", "program": "dft", "energy_above_hull_meV_per_atom": 100}, "notes_on_the_results": {"notes": ["By their coarse meshes of k-points, the list's energies can be several meV off.", "Spins are opposed in half of the Co–Co pairs at 4.22 Å and in all at 5.97 Å. The spins form alternating (111) layers, 3.4 Å apart.", "This is the lowest state found from eight collinear starts. The list's distances and energies, per Co, are from rougher runs with fewer k-points, on the structure relaxed from parallel spins. With the two compared states relaxed and with the full k-points, this state lies 45 meV per Co below parallel spins. The list leaves out further states, from −1.9 up.", "In its magnetic order, a distortion strains the crystal by up to 0.3%, which is averaged out in the structure that is given."]}}